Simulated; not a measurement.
{"formula": "LaNiPdAl", "space_group": "P6_3mc", "property": "optical response and colour of a metal", "method": {"name": "r²SCAN", "program": "dft", "known_error": "In our tests on 21 metals, its reflectance near 633 nm missed the measured one by 4 percentage points in the median, but by 19 to 28 in copper, TiN and AuAl₂, and in an earlier test by 38 in VN."}, "notes": ["The spectrum is that of independent particles, without local fields or spin–orbit coupling. The free electrons' damping isn't calculated, but taken as 0.1 eV. The transitions between bands are smeared by 0.1 eV, and their lifetimes, which would smooth peaks and dips, are left out.", "A reflectance is a flat surface's at normal incidence, and the colour is that of its mirror reflection in daylight. They and ε are means over polarisations. The film is free-standing and has that mean ε, and the sunlight is AM1.5G. The sphere is far smaller than the wavelength, and a value for a range is a mean over photon energy. The dip is the lowest clear local minimum from 390 to 750 nm, and its place is only rough.", "r²SCAN misplaces the f levels of La, so the transitions from or to them are unreliable.", "The lowest plasmon is taken as the first energy at which ε₁ rises through zero with an ε₂ under 2, or under 5 if that zero is sharp. The strongest peak of energy loss can lie far higher. Over 8 eV ε₁ often grazes zero, so the plasmon can be many eV wide, and another zero could have counted. Its energy hasn't been tested against measurement."], "values": {"unscreened_plasma_energy_of_free_electrons_eV": 4.64, "least_unscreened_plasma_energy_over_polarisations_eV": 3.72, "polarisation_of_plasmon_and_onset": "across c", "lowest_plasmon_eV": 12.47, "interband_onset_eV": null, "reflectance_percent": {"450 nm": 51, "550 nm": 58, "633 nm": 51, "650 nm": 50}, "permittivity_at_633_nm": {"ε1": 0.19, "ε2": 16}, "dip_in_reflectance": {"wavelength_nm": 650, "reflectance_percent": 50}, "interband_ε2": {"0.5 eV": 67, "0.75 eV": 40, "1 eV": 26, "1.25 eV": 14, "1.5 eV": 15, "2 eV": 17, "3 eV": 8.7, "5 eV": 5.5}, "colour_CIELAB": {"L*": 79, "a*": -5, "b*": 5, "C*": 7}, "sunlight_absorbed_by_an_opaque_piece_percent": 40, "daylight_through_a_10_nm_film_percent": 28, "width_of_hyperbolic_range_eV": 0.0, "absorption_of_a_small_sphere_in_water_um2_per_um3": {"400 to 700 nm": 21, "700 to 1350 nm": 7.0}, "mean_interband_ε2_from_800_to_2500_nm": 29}, "structure": {"cell": {"a": 4.297, "c": 9.879}, "sites": [["La", "2b", "1/3", "2/3", 0], ["Ni", "2b", "1/3", "2/3", 0.302], ["Pd", "2b", "1/3", "2/3", 0.6949], ["Al", "2a", 0, 0, 0.2592]], "relaxed_in": "r²SCAN", "starting_structure": "a calculated one from the Open Quantum Materials Database"}, "ground_state": {"method": "r²SCAN", "program": "dft", "energy_above_hull_meV_per_atom": 85, "magnetic_order": "none"}, "notes_on_the_results": {"notes": ["The free electrons' plasma energy is 4.64 eV (5.0 across c and 3.7 along c). The plasmon is given for light polarised across c, where the crystal conducts best. With the transitions between bands, the lowest plasmon lies at 12.47 eV, where that polarisation's ε₁ rises through zero and ε₂, with the free electrons' part, is 1.0. By axis, the lowest plasmons are: none under 8 eV across c and 6.16 eV (a zero at 1.23 eV is too damped) along c.", "Up to 8 eV, the mean ε₂ of the transitions between bands has local peaks of 18 at 2.1 eV and 5.5 at 6.7 eV. For light polarised across c, the ε₂ of the transitions between bands is already over 1 at 0.3 eV, the lowest energy that is looked at, so no onset is given. A clear window, in which it stays under 1 just above the plasmon, is looked for only where the plasmon lies under 5 eV.", "At 633 nm, by axis, ε is −2.3 + 16i across c and 5.1 + 16i along c. Depending on the polarisation, it reflects 53% across c and 45% along c, a contrast of 8 points.", "The absorption of a small sphere of it in water has no strong, clear peak between 0.5 and 5 eV, but rises to 74 μm² per μm³ by 5 eV. The sphere's plasmon needs ε₁ near −3.5 and a small ε₂.", "From 2.30 eV to 3.57 eV, ε₁ is negative for one polarisation and positive for another, and that is the widest of several such stretches. But to count as hyperbolic it has to be larger in size than ε₂ in both, and no such range is 0.05 eV wide. Within that stretch it comes nearest at 3.24 eV, where ε is −1.8 + 7.1i across c and 2.4 + 11i along c."]}, "run_times": {"this_property": ["r²SCAN single point with independent-particle optics (8 atoms, 500 k-points, 142 bands, k·p interpolation between the k-points): 3.7 min on 4 vCPUs (Intel Xeon)."]}}